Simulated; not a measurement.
{"formula": "ErBiW2O9", "space_group": "Pnma", "property": "the gap in a hybrid made for molecules, with unscreened exchange at long range", "method": {"name": "a long-range corrected hybrid, starting from the crystal as relaxed in r²SCAN", "program": "dft", "settings": {"hybrid": "LC-wPBE"}, "run_in": "LC-ωPBE", "as_run": ["The DFT code calculated the crystal as relaxed in r²SCAN, with no atom moved, in LC-ωPBE, which has no exact exchange at short range and 100% at long range, on PBE."], "in_general": "CAM-B3LYP (Yanai et al., 2004) and LC-ωPBE (Vydrov and Scuseria, 2006) lack a crystal's screening. Spin–orbit coupling and zero-point motion are left out. Allowing for those, in our tests CAM-B3LYP's gaps were 1 to 3 eV too wide in semiconductors and main-group oxides, and LC-ωPBE's 4 to 5, reaching 5 and 7 with partly filled d shells. CAM-B3LYP was within about 1 eV in alkali halides and alkaline-earth fluorides. The DFT code gives the levels and the moments. Our own scripts find the band edges, taking levels between the k-mesh's points from a like hybrid of shorter range.", "caveats": ["The 4f electrons of Er are held in the core, so these bands lack their levels, some of which may really lie inside a gap.", "Spin–orbit coupling, which is left out, may narrow this gap. In our tests on 266 insulators with bismuth, pooled over methods from PBE and r²SCAN to hybrids and G₀W₀, it took 0.45 eV off the gap in the median, and up to 1.7.", "Our PAW files hold the 4f electrons of Er in the core, as those of a trivalent ion, so its 4f moments and levels are left out unless a method treats that shell by name."]}, "notes": ["The DFT code calculated the crystal as relaxed in r²SCAN, with no atom moved, in LC-ωPBE, which has no exact exchange at short range and 100% at long range, on PBE.", "The 4f electrons of Er are held in the core, so these bands lack their levels, some of which may really lie inside a gap."], "structure": {"cell": {"a": 31.866, "b": 5.627, "c": 3.935}, "sites": [["Er", "4c", 0.1678, 0.25, 0.2371], ["Bi", "4c", 0.0277, 0.25, 0.7872], ["W", "4c", 0.2937, 0.25, 0.2957], ["W", "4c", 0.4199, 0.25, 0.7906], ["O", "4c", 0.2387, 0.25, 0.229], ["O", "4c", 0.2975, 0.25, 0.7482], ["O", "4c", 0.426, 0.25, 0.2453], ["O", "8d", 0.0292, 0.5213, 0.2383], ["O", "8d", 0.1141, 0.5012, 0.2366], ["O", "8d", 0.1788, 0.0283, 0.7326]], "relaxed_in": "r²SCAN", "starting_structure": "a calculated one from the Materials Project"}, "values": {"band_gap_by_LC-ωPBE_in_eV": 9.4}, "notes_on_the_results": {"notes": ["Band gap (LC-ωPBE): 9.40 eV, indirect, from a point near k = (0, 0.33, 0) to a point near k = (0, 0, 0.39). The least direct gap is 9.57 eV, at a point near k = (0, 0.23, 0). Spin–orbit coupling, which is left out, may narrow this gap. In our tests on 266 insulators with bismuth, pooled over methods from PBE and r²SCAN to hybrids and G₀W₀, it took 0.45 eV off the gap in the median, and up to 1.7. r²SCAN's own gap is 3.27 eV, from a point near k = (0, 0.4, 0.5) to Γ, and its least direct gap is 3.50 eV. Here k is in the reciprocal axes of the conventional cell."]}, "run_times": {"this_calculation": ["LC-ωPBE single point (52 atoms, 18 k-points): 6.0 min on 32 vCPUs (AMD EPYC).", "The DFT code, double-range-separated hybrid single point with band energies (52 atoms, 18 k-points, bands at 10 k-points): 17 min on 32 vCPUs (AMD EPYC).", "Together these used 12 vCPU-hours."]}}